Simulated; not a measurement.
{"material": "amorphous Al₂O₃ on Ga₂AsSb", "family": "amorphous insulators on silicon, germanium and other cubic channels", "design": {"channel": "Ga2AsSb", "host": "Al", "guest": null, "share": 0.2, "nitrogen": 0}, "what": "one periodic stack of amorphous Al₂O₃ and Ga₂AsSb(001), with two interfaces", "formula": "Al68Ga48As20O114Sb20", "method": "A stack is periodic, with two abrupt interfaces on Ga₂AsSb(001), and has no native oxide, interlayer, hydrogen or fixed charge. Both of the channel's faces end in Ga. The insulator has just enough extra anions to take the electrons of the faces' cut bonds. The channel is an unstrained, ordered cell of eight atoms, and not a random alloy. The insulator was melted and quenched between the faces by the learned potential PET-MAD, with every mass set to 25 u, under restraints that keep the channel whole, its back bonds free of anions, the anions apart and the film unpolarised. Then r²SCAN relaxed it for up to about eight steps at one k-point, with the channel's inner planes held, and lined up the two sides by the potentials at their atoms. The insulator's edges are medians over 6 cells of the glass alone, which PET-MAD quenched and r²SCAN relaxed. They are from PBE0 with 1/ε∞ of exact exchange, in one snapshot of PET-MAD's zero-point and 300 K vibrations. The channel's edges are HSE06's at r²SCAN's lattice, with the valence edge raised as spin–orbit coupling raises r²SCAN's. The code is our DFT code, but for the channel's lattice and spin–orbit shift and the glass's ε∞, which are VASP's.", "check_against_measurements": {"summary": "This method failed its check, against internal photoemission from one group on 12 channels and photoemission from seven groups on silicon. Between channels, a change in the insulator's conduction edge over the channel's valence edge was 0.68 eV off (root mean square), where 0.5 was allowed and predicting no change gives 0.70. A change of insulator was 0.69 eV off for electrons, against 0.64, and 0.87 for holes, against 0.92. Without silica, both were about twice as far off as predicting no change. Against internal photoemission, the conduction edges of insulators other than silica lay 0.5 eV too low on silicon, on average, and 0.5 eV too high on germanium. Barriers for holes were 0.7 eV too high on average, and Al₂O₃'s and HfO₂'s on silicon 0.9 to 2.3 eV too high. Nine of the alloy channels weren't compared, SiGe among them. The channel's gap, which the barrier for electrons subtracts, is unchecked, as are the density, the permittivity and the bonds.", "properties": {}}, "caveats": ["The potential feels no long-range field, and it sets where the ions near the interface end up, and so the interface's dipole. Melting eight pairs again in r²SCAN moved their mean barriers by up to 0.7 eV, and the standard errors leave that out.", "A stack has a gap if r²SCAN gives it over 0.3 eV at its one k-point. The others are averaged in, and the mean is unsound if they are the majority.", "By our own rule, a cell is partly crystallised if its cations' strongest Bragg peak is over half a perfect crystal's. Glassy ones have 0.15 to 0.4 of it, and some lie between.", "The hybrid's gaps of these glasses can miss those of real films by about 2 eV either way. Silica's is 9.9 eV against a measured 8.9 (Afanas'ev and Stesmans, 2000)."], "this_stack": {"electron_barrier_ev": 2.395, "hole_barrier_ev": 4.45, "r2scan_gap_at_one_k_point_ev": 1.222}, "mean_of_all_stacks": {"electron_barrier_ev": 2.647, "hole_barrier_ev": 4.198, "percent_with_a_gap": 100.0}, "partly_crystallised": false, "strongest_bragg_peak_of_the_cations": 0.17, "mean_atom_of_the_channel_faces": {"bonds_to_insulator_anions": 2.0, "bonds_to_insulator_cations": 0.5, "bonds_along_the_face": 0.0, "share_with_under_four_bonds": 0.0}, "largest_force_left_ev_angstrom": 0.06, "quench_ps": 13.8, "structure_from_learned_potential": {"lattice_angstrom": [[11.814, 0.0, 0.0], [0.0, 11.814, 0.0], [0.0, 0.0, 31.683]], "sites_fractional": [["Ga", 0.0078, 0.9956, 0.4595], ["Ga", 0.1949, 0.2176, 0.4655], ["Ga", 0.0048, 0.4684, 0.4761], ["Ga", 0.2794, 0.7838, 0.4638], ["Ga", 0.4937, 0.9932, 0.4746], ["Ga", 0.7795, 0.2767, 0.4675], ["Ga", 0.551, 0.5233, 0.4684], ["Ga", 0.7454, 0.7706, 0.4621], ["As", 0.1181, 0.3708, 0.4193], ["Sb", 0.3723, 0.1284, 0.4256], ["As", 0.1364, 0.8773, 0.4177], ["Sb", 0.3809, 0.6169, 0.424], ["As", 0.6392, 0.3804, 0.4221], ["Sb", 0.8727, 0.1272, 0.4177], ["As", 0.6195, 0.8882, 0.4196], ["Sb", 0.8901, 0.6257, 0.4277], ["Ga", 0.0066, 0.2496, 0.3718], ["Ga", 0.2479, 0.007, 0.3729], ["Ga", 0.0134, 0.7473, 0.3749], ["Ga", 0.2412, 0.4993, 0.3749], ["Ga", 0.5107, 0.2528, 0.3764], ["Ga", 0.738, 0.0025, 0.3727], ["Ga", 0.5086, 0.7489, 0.3752], ["Ga", 0.7528, 0.5095, 0.3753], ["As", 0.125, 0.125, 0.3263], ["Sb", 0.375, 0.375, 0.3263], ["As", 0.125, 0.625, 0.3263], ["Sb", 0.375, 0.875, 0.3263], ["As", 0.625, 0.125, 0.3263], ["Sb", 0.875, 0.375, 0.3263], ["As", 0.625, 0.625, 0.3263], ["Sb", 0.875, 0.875, 0.3263], ["Ga", 0.0087, 0.0, 0.2796], ["Ga", 0.2413, 0.25, 0.2796], ["Ga", 0.0087, 0.5, 0.2796], ["Ga", 0.2413, 0.75, 0.2796], ["Ga", 0.5087, 0.0, 0.2796], ["Ga", 0.7413, 0.25, 0.2796], ["Ga", 0.5087, 0.5, 0.2796], ["Ga", 0.7413, 0.75, 0.2796], ["As", 0.125, 0.375, 0.233], ["Sb", 0.375, 0.125, 0.233], ["As", 0.125, 0.875, 0.233], ["Sb", 0.375, 0.625, 0.233], ["As", 0.625, 0.375, 0.233], ["Sb", 0.875, 0.125, 0.233], ["As", 0.625, 0.875, 0.233], ["Sb", 0.875, 0.625, 0.233], ["Ga", 0.0087, 0.25, 0.1864], ["Ga", 0.2413, 0.0, 0.1864], ["Ga", 0.0087, 0.75, 0.1864], ["Ga", 0.2413, 0.5, 0.1864], ["Ga", 0.5087, 0.25, 0.1864], ["Ga", 0.7413, 0.0, 0.1864], ["Ga", 0.5087, 0.75, 0.1864], ["Ga", 0.7413, 0.5, 0.1864], ["As", 0.125, 0.125, 0.1398], ["Sb", 0.375, 0.375, 0.1398], ["As", 0.125, 0.625, 0.1398], ["Sb", 0.375, 0.875, 0.1398], ["As", 0.625, 0.125, 0.1398], ["Sb", 0.875, 0.375, 0.1398], ["As", 0.625, 0.625, 0.1398], ["Sb", 0.875, 0.875, 0.1398], ["Ga", 0.0076, 0.0038, 0.0921], ["Ga", 0.2442, 0.2482, 0.0914], ["Ga", 0.0087, 0.4995, 0.0932], ["Ga", 0.237, 0.7549, 0.091], ["Ga", 0.5104, 0.9967, 0.0944], ["Ga", 0.7418, 0.2522, 0.0941], ["Ga", 0.5, 0.5077, 0.0954], ["Ga", 0.7428, 0.7501, 0.0931], ["As", 0.1305, 0.3831, 0.0454], ["Sb", 0.371, 0.1076, 0.0458], ["As", 0.1192, 0.8812, 0.0431], ["Sb", 0.366, 0.6223, 0.0448], ["As", 0.6097, 0.3731, 0.0541], ["Sb", 0.8833, 0.1398, 0.0459], ["As", 0.6293, 0.8805, 0.0473], ["Sb", 0.8625, 0.6112, 0.0464], ["Ga", 0.033, 0.2522, 0.9982], ["Ga", 0.2232, 0.0205, 0.9922], ["Ga", 0.0102, 0.7292, 0.0065], ["Ga", 0.2273, 0.5106, 0.9934], ["Ga", 0.5147, 0.2347, 0.0076], ["Ga", 0.7361, 0.0235, 0.0033], ["Ga", 0.5188, 0.7383, 0.007], ["Ga", 0.6969, 0.5033, 0.0053], ["Al", 0.1666, 0.5239, 0.6194], ["Al", 0.2114, 0.4058, 0.5435], ["O", 0.8827, 0.0586, 0.8055], ["O", 0.9475, 0.0886, 0.7221], ["O", 0.1285, 0.1339, 0.6862], ["O", 0.768, 0.4355, 0.7774], ["O", 0.8946, 0.4421, 0.8976], ["Al", 0.4267, 0.4835, 0.6539], ["Al", 0.3679, 0.799, 0.5419], ["O", 0.2607, 0.7009, 0.7344], ["Al", 0.6865, 0.8736, 0.7739], ["Al", 0.6878, 0.3522, 0.7404], ["O", 0.9695, 0.7482, 0.9504], ["O", 0.6901, 0.645, 0.5835], ["O", 0.9601, 0.1868, 0.5534], ["Al", 0.4916, 0.4355, 0.5635], ["O", 0.0537, 0.8812, 0.8128], ["Al", 0.8557, 0.7639, 0.9136], ["Al", 0.5661, 0.3562, 0.8653], ["O", 0.293, 0.6728, 0.9192], ["Al", 0.8283, 0.0924, 0.7567], ["O", 0.1556, 0.9202, 0.7383], ["O", 0.2726, 0.1916, 0.9067], ["Al", 0.4331, 0.879, 0.6685], ["O", 0.6464, 0.6697, 0.6636], ["O", 0.2452, 0.7268, 0.5194], ["Al", 0.1818, 0.9478, 0.8026], ["Al", 0.1053, 0.1495, 0.543], ["Al", 0.095, 0.0546, 0.7327], ["O", 0.1443, 0.1511, 0.9789], ["O", 0.7189, 0.3733, 0.6876], ["O", 0.1822, 0.3529, 0.6965], ["O", 0.559, 0.9599, 0.6706], ["O", 0.8882, 0.9078, 0.8827], ["Al", 0.8352, 0.7024, 0.8231], ["Al", 0.2106, 0.8639, 0.6231], ["O", 0.2083, 0.0045, 0.8557], ["Al", 0.3737, 0.7582, 0.7631], ["Al", 0.1186, 0.1822, 0.9201], ["Al", 0.3206, 0.0494, 0.6038], ["Al", 0.6298, 0.6728, 0.5316], ["Al", 0.8683, 0.3219, 0.5477], ["O", 0.7049, 0.6331, 0.817], ["O", 0.6076, 0.6192, 0.9824], ["Al", 0.563, 0.6894, 0.7175], ["O", 0.7882, 0.4894, 0.6332], ["O", 0.5979, 0.2388, 0.8279], ["O", 0.129, 0.6536, 0.5945], ["Al", 0.5917, 0.057, 0.7112], ["Al", 0.9828, 0.5464, 0.8731], ["Al", 0.4768, 0.1752, 0.8035], ["O", 0.6246, 0.8361, 0.6086], ["O", 0.0583, 0.8564, 0.6284], ["O", 0.3541, 0.4345, 0.5461], ["Al", 0.0543, 0.4208, 0.6876], ["Al", 0.625, 0.6983, 0.9295], ["O", 0.1359, 0.0952, 0.7841], ["O", 0.5554, 0.0834, 0.5139], ["O", 0.4478, 0.5782, 0.6992], ["O", 0.7239, 0.0451, 0.8766], ["Al", 0.7147, 0.5326, 0.6789], ["O", 0.4553, 0.8127, 0.7192], ["O", 0.4519, 0.3423, 0.6629], ["O", 0.8185, 0.8788, 0.6546], ["O", 0.5058, 0.7839, 0.9512], ["Al", 0.411, 0.7575, 0.9083], ["Al", 0.4838, 0.5056, 0.757], ["O", 0.1583, 0.3981, 0.5945], ["Al", 0.328, 0.6657, 0.6793], ["O", 0.4054, 0.8915, 0.8829], ["Al", 0.7505, 0.5923, 0.7619], ["O", 0.1671, 0.3304, 0.7905], ["O", 0.0227, 0.7263, 0.6998], ["O", 0.3687, 0.2739, 0.8016], ["O", 0.6974, 0.0823, 0.5879], ["O", 0.7966, 0.8505, 0.8151], ["O", 0.6502, 0.4774, 0.8793], ["O", 0.9722, 0.2892, 0.7842], ["Al", 0.7036, 0.1846, 0.8632], ["Al", 0.1316, 0.9482, 0.9001], ["O", 0.3284, 0.1861, 0.6325], ["O", 0.2512, 0.9838, 0.9355], ["Al", 0.3526, 0.3163, 0.9241], ["O", 0.5378, 0.285, 0.5793], ["Al", 0.8533, 0.1136, 0.5854], ["Al", 0.8879, 0.8449, 0.531], ["Al", 0.7473, 0.766, 0.632], ["O", 0.0997, 0.5717, 0.9041], ["Al", 0.7141, 0.2522, 0.9487], ["O", 0.8886, 0.9542, 0.5716], ["O", 0.0545, 0.2322, 0.8666], ["O", 0.7614, 0.2264, 0.759], ["O", 0.8953, 0.9139, 0.4829], ["O", 0.9296, 0.0813, 0.6343], ["O", 0.7056, 0.8062, 0.9008], ["Al", 0.7628, 0.4887, 0.9153], ["O", 0.3095, 0.9581, 0.6527], ["O", 0.2898, 0.5424, 0.6496], ["O", 0.5144, 0.4708, 0.8179], ["O", 0.7509, 0.7773, 0.5217], ["O", 0.1373, 0.6433, 0.9844], ["O", 0.1223, 0.8094, 0.8965], ["Al", 0.0836, 0.2156, 0.812], ["O", 0.8116, 0.9642, 0.9595], ["O", 0.4934, 0.7222, 0.5554], ["Al", 0.0513, 0.4217, 0.7839], ["O", 0.5058, 0.5283, 0.6105], ["O", 0.2161, 0.7594, 0.6632], ["O", 0.6242, 0.6626, 0.4752], ["Al", 0.1137, 0.6633, 0.5378], ["O", 0.3335, 0.8731, 0.7973], ["O", 0.3338, 0.2229, 0.7202], ["Al", 0.1525, 0.7884, 0.7131], ["O", 0.9064, 0.678, 0.8694], ["O", 0.0291, 0.0524, 0.9145], ["O", 0.6797, 0.7519, 0.7453], ["O", 0.7371, 0.4004, 0.9605], ["O", 0.7658, 0.631, 0.9299], ["O", 0.1878, 0.0773, 0.5798], ["O", 0.4774, 0.0659, 0.6014], ["O", 0.3932, 0.8755, 0.4939], ["O", 0.1803, 0.2722, 0.5211], ["Al", 0.5454, 0.688, 0.6096], ["O", 0.9081, 0.3505, 0.4914], ["Al", 0.4791, 0.2161, 0.6265], ["O", 0.838, 0.1892, 0.9251], ["O", 0.4295, 0.7433, 0.6432], ["O", 0.3432, 0.4588, 0.7658], ["O", 0.5252, 0.6695, 0.8845], ["O", 0.4473, 0.2965, 0.9637], ["Al", 0.6208, 0.1741, 0.5492], ["Al", 0.2445, 0.2291, 0.675], ["Al", 0.2463, 0.5414, 0.898], ["Al", 0.4445, 0.9256, 0.8313], ["Al", 0.9285, 0.9307, 0.6247], ["O", 0.9511, 0.312, 0.673], ["Al", 0.9553, 0.6216, 0.7289], ["O", 0.268, 0.4402, 0.9406], ["O", 0.4276, 0.0723, 0.8418], ["O", 0.05, 0.5407, 0.6548], ["O", 0.7096, 1.0, 0.7432], ["Al", 0.8179, 0.3492, 0.6456], ["O", 0.8833, 0.6896, 0.6175], ["O", 0.6329, 0.2617, 0.9033], ["Al", 0.3254, 0.0481, 0.8872], ["O", 0.117, 0.5169, 0.5168], ["O", 0.8908, 0.6603, 0.7764], ["O", 0.1066, 0.0926, 0.4894], ["O", 0.5665, 0.1735, 0.676], ["O", 0.8255, 0.5794, 0.7104], ["Al", 0.1185, 0.7016, 0.9311], ["O", 0.4779, 0.6579, 0.7749], ["Al", 0.8226, 0.5702, 0.5892], ["O", 0.6275, 0.5461, 0.732], ["Al", 0.9833, 0.1642, 0.6741], ["Al", 0.8704, 0.0343, 0.9166], ["O", 0.0319, 0.4928, 0.7363], ["O", 0.5765, 0.5094, 0.5265], ["O", 0.7371, 0.2495, 0.5244], ["O", 0.8802, 0.4686, 0.5579], ["O", 0.4225, 0.3593, 0.8778], ["Al", 0.7051, 0.9065, 0.8609], ["O", 0.6521, 0.1616, 0.9865], ["O", 0.5398, 0.3542, 0.7446], ["O", 0.0276, 0.2929, 0.9408], ["Al", 0.8337, 0.3144, 0.7982], ["Al", 0.3675, 0.4157, 0.8249], ["Al", 0.6035, 0.9833, 0.6135], ["O", 0.5126, 0.1217, 0.7524], ["O", 0.8218, 0.2705, 0.8504], ["Al", 0.0265, 0.698, 0.6381], ["Al", 0.2828, 0.3263, 0.756], ["O", 0.305, 0.8843, 0.5805], ["O", 0.9935, 0.7426, 0.5329], ["O", 0.8184, 0.2652, 0.6014], ["Al", 0.9278, 0.9341, 0.8285], ["O", 0.9998, 0.495, 0.8244], ["Al", 0.9298, 0.2914, 0.8945], ["Al", 0.5856, 0.5829, 0.8444], ["O", 0.5911, 0.8999, 0.8191], ["O", 0.2729, 0.5057, 0.8479], ["Al", 0.4787, 0.2537, 0.7108]]}, "structure_after_r2scan": {"lattice_angstrom": [[11.814, 0.0, 0.0], [0.0, 11.814, 0.0], [0.0, 0.0, 31.683]], "sites_fractional": [["Ga", 0.9989, 0.9903, 0.4575], ["Ga", 0.1867, 0.2123, 0.4621], ["Ga", 0.9958, 0.4657, 0.4725], ["Ga", 0.2712, 0.7811, 0.4611], ["Ga", 0.4861, 0.988, 0.472], ["Ga", 0.7717, 0.2751, 0.4646], ["Ga", 0.544, 0.5209, 0.4658], ["Ga", 0.7394, 0.7685, 0.4602], ["As", 0.1134, 0.3681, 0.4171], ["Sb", 0.3673, 0.1268, 0.4247], ["As", 0.131, 0.8755, 0.4159], ["Sb", 0.3752, 0.6157, 0.4227], ["As", 0.6343, 0.3795, 0.42], ["Sb", 0.8685, 0.1259, 0.4166], ["As", 0.6148, 0.8863, 0.4182], ["Sb", 0.8842, 0.6249, 0.4268], ["Ga", 0.0033, 0.2463, 0.3706], ["Ga", 0.2457, 0.0054, 0.3722], ["Ga", 0.0097, 0.7442, 0.3741], ["Ga", 0.2383, 0.4968, 0.3741], ["Ga", 0.5072, 0.25, 0.3758], ["Ga", 0.7357, 0.0005, 0.372], ["Ga", 0.5059, 0.746, 0.3745], ["Ga", 0.7505, 0.5082, 0.3745], ["As", 0.125, 0.125, 0.3263], ["Sb", 0.375, 0.375, 0.3263], ["As", 0.125, 0.625, 0.3263], ["Sb", 0.375, 0.875, 0.3263], ["As", 0.625, 0.125, 0.3263], ["Sb", 0.875, 0.375, 0.3263], ["As", 0.625, 0.625, 0.3263], ["Sb", 0.875, 0.875, 0.3263], ["Ga", 0.0087, 0.0, 0.2796], ["Ga", 0.2413, 0.25, 0.2796], ["Ga", 0.0087, 0.5, 0.2796], ["Ga", 0.2413, 0.75, 0.2796], ["Ga", 0.5087, 0.0, 0.2796], ["Ga", 0.7413, 0.25, 0.2796], ["Ga", 0.5087, 0.5, 0.2796], ["Ga", 0.7413, 0.75, 0.2796], ["As", 0.125, 0.375, 0.233], ["Sb", 0.375, 0.125, 0.233], ["As", 0.125, 0.875, 0.233], ["Sb", 0.375, 0.625, 0.233], ["As", 0.625, 0.375, 0.233], ["Sb", 0.875, 0.125, 0.233], ["As", 0.625, 0.875, 0.233], ["Sb", 0.875, 0.625, 0.233], ["Ga", 0.0087, 0.25, 0.1864], ["Ga", 0.2413, 0.0, 0.1864], ["Ga", 0.0087, 0.75, 0.1864], ["Ga", 0.2413, 0.5, 0.1864], ["Ga", 0.5087, 0.25, 0.1864], ["Ga", 0.7413, 0.0, 0.1864], ["Ga", 0.5087, 0.75, 0.1864], ["Ga", 0.7413, 0.5, 0.1864], ["As", 0.125, 0.125, 0.1398], ["Sb", 0.375, 0.375, 0.1398], ["As", 0.125, 0.625, 0.1398], ["Sb", 0.375, 0.875, 0.1398], ["As", 0.625, 0.125, 0.1398], ["Sb", 0.875, 0.375, 0.1398], ["As", 0.625, 0.625, 0.1398], ["Sb", 0.875, 0.875, 0.1398], ["Ga", 0.0119, 0.0014, 0.0916], ["Ga", 0.2448, 0.2467, 0.0917], ["Ga", 0.0096, 0.499, 0.0933], ["Ga", 0.2383, 0.7543, 0.0903], ["Ga", 0.5122, 0.9937, 0.0944], ["Ga", 0.7446, 0.2497, 0.0941], ["Ga", 0.5029, 0.5045, 0.0949], ["Ga", 0.7445, 0.7469, 0.0933], ["As", 0.1307, 0.3814, 0.0453], ["Sb", 0.3743, 0.1075, 0.046], ["As", 0.1239, 0.8823, 0.0399], ["Sb", 0.369, 0.62, 0.0445], ["As", 0.6134, 0.3691, 0.0528], ["Sb", 0.8869, 0.1378, 0.0454], ["As", 0.63, 0.8749, 0.047], ["Sb", 0.8655, 0.6097, 0.0455], ["Ga", 0.0353, 0.2514, 0.9972], ["Ga", 0.235, 0.027, 0.9888], ["Ga", 0.0091, 0.7313, 0.0051], ["Ga", 0.2275, 0.5108, 0.9946], ["Ga", 0.5194, 0.2292, 0.0069], ["Ga", 0.742, 0.0131, 0.0049], ["Ga", 0.5238, 0.7306, 0.006], ["Ga", 0.7075, 0.4945, 0.0042], ["Al", 0.1508, 0.5158, 0.6164], ["Al", 0.2042, 0.4061, 0.537], ["O", 0.8755, 0.0551, 0.8031], ["O", 0.9309, 0.0839, 0.7195], ["O", 0.114, 0.1289, 0.685], ["O", 0.7553, 0.4306, 0.7756], ["O", 0.8989, 0.433, 0.8916], ["Al", 0.4113, 0.4798, 0.6501], ["Al", 0.3557, 0.7963, 0.5391], ["O", 0.2462, 0.6962, 0.7306], ["Al", 0.6764, 0.8653, 0.7712], ["Al", 0.6741, 0.348, 0.7389], ["O", 0.9694, 0.7433, 0.948], ["O", 0.6755, 0.6437, 0.5812], ["O", 0.9494, 0.1857, 0.5503], ["Al", 0.4816, 0.4318, 0.5594], ["O", 0.0432, 0.878, 0.8133], ["Al", 0.8572, 0.7595, 0.9107], ["Al", 0.5712, 0.3366, 0.8702], ["O", 0.2964, 0.6547, 0.9203], ["Al", 0.8142, 0.0867, 0.7552], ["O", 0.1352, 0.9118, 0.7352], ["O", 0.2655, 0.2051, 0.9019], ["Al", 0.4203, 0.8747, 0.6648], ["O", 0.63, 0.6647, 0.661], ["O", 0.2341, 0.7244, 0.5161], ["Al", 0.17, 0.9426, 0.8005], ["Al", 0.0954, 0.1508, 0.5398], ["Al", 0.0777, 0.0468, 0.7303], ["O", 0.1527, 0.1572, 0.9767], ["O", 0.7006, 0.3671, 0.6856], ["O", 0.1584, 0.351, 0.6767], ["O", 0.5456, 0.9573, 0.6679], ["O", 0.8923, 0.9062, 0.8834], ["Al", 0.8317, 0.6973, 0.8204], ["Al", 0.1966, 0.8574, 0.6199], ["O", 0.2078, 0.0039, 0.8526], ["Al", 0.3581, 0.7568, 0.7589], ["Al", 0.1173, 0.1823, 0.9193], ["Al", 0.3077, 0.0452, 0.6016], ["Al", 0.6185, 0.6706, 0.5288], ["Al", 0.8573, 0.3194, 0.5449], ["O", 0.7006, 0.6271, 0.8157], ["O", 0.6166, 0.6111, 0.9824], ["Al", 0.5471, 0.6842, 0.7158], ["O", 0.7652, 0.4823, 0.6299], ["O", 0.5948, 0.2311, 0.8289], ["O", 0.1151, 0.6484, 0.5912], ["Al", 0.5762, 0.0519, 0.7098], ["Al", 0.9854, 0.5425, 0.8689], ["Al", 0.4775, 0.1656, 0.8036], ["O", 0.6065, 0.8324, 0.6057], ["O", 0.0435, 0.8513, 0.6246], ["O", 0.3483, 0.4284, 0.5378], ["Al", 0.031, 0.4142, 0.6813], ["Al", 0.6309, 0.6852, 0.9297], ["O", 0.123, 0.0874, 0.7813], ["O", 0.5487, 0.0799, 0.5105], ["O", 0.4329, 0.5719, 0.6956], ["O", 0.6945, 0.0262, 0.8682], ["Al", 0.697, 0.5271, 0.6767], ["O", 0.441, 0.8092, 0.7153], ["O", 0.4416, 0.3395, 0.6586], ["O", 0.801, 0.876, 0.6489], ["O", 0.5105, 0.7715, 0.9499], ["Al", 0.4166, 0.7328, 0.9075], ["Al", 0.4721, 0.5031, 0.7566], ["O", 0.1477, 0.3991, 0.5865], ["Al", 0.3136, 0.6611, 0.6759], ["O", 0.4102, 0.8495, 0.876], ["Al", 0.7375, 0.5904, 0.7591], ["O", 0.1547, 0.3156, 0.7851], ["O", 0.0075, 0.7179, 0.6955], ["O", 0.3676, 0.2644, 0.8064], ["O", 0.6858, 0.0785, 0.5852], ["O", 0.7862, 0.8446, 0.8141], ["O", 0.6599, 0.4561, 0.8767], ["O", 0.9582, 0.289, 0.784], ["Al", 0.7028, 0.1664, 0.8631], ["Al", 0.1465, 0.9441, 0.8994], ["O", 0.3182, 0.1785, 0.632], ["O", 0.2678, 0.9969, 0.9304], ["Al", 0.3515, 0.3177, 0.925], ["O", 0.5261, 0.2804, 0.576], ["Al", 0.8424, 0.1114, 0.5823], ["Al", 0.8774, 0.8424, 0.528], ["Al", 0.7303, 0.7606, 0.6279], ["O", 0.096, 0.5678, 0.9031], ["Al", 0.7218, 0.2361, 0.9491], ["O", 0.8785, 0.9537, 0.5675], ["O", 0.0475, 0.2198, 0.8642], ["O", 0.7478, 0.2214, 0.7576], ["O", 0.8834, 0.9068, 0.4786], ["O", 0.9168, 0.0774, 0.6314], ["O", 0.706, 0.7938, 0.8982], ["Al", 0.7706, 0.4765, 0.9136], ["O", 0.2954, 0.9518, 0.6495], ["O", 0.2754, 0.5402, 0.6453], ["O", 0.51, 0.4735, 0.8152], ["O", 0.7402, 0.7746, 0.5198], ["O", 0.1351, 0.6399, 0.9841], ["O", 0.1378, 0.8059, 0.8993], ["Al", 0.0679, 0.2068, 0.8091], ["O", 0.8181, 0.9519, 0.9612], ["O", 0.4804, 0.7179, 0.5517], ["Al", 0.0445, 0.4156, 0.7798], ["O", 0.4888, 0.5247, 0.6061], ["O", 0.2008, 0.7534, 0.6597], ["O", 0.6162, 0.6607, 0.4722], ["Al", 0.1028, 0.6609, 0.5348], ["O", 0.3175, 0.8728, 0.7926], ["O", 0.3184, 0.2322, 0.7182], ["Al", 0.1363, 0.7815, 0.7094], ["O", 0.907, 0.6742, 0.866], ["O", 0.0427, 0.0439, 0.9171], ["O", 0.6694, 0.7432, 0.7427], ["O", 0.7467, 0.3866, 0.9584], ["O", 0.7709, 0.6185, 0.9274], ["O", 0.1786, 0.0792, 0.5764], ["O", 0.465, 0.0614, 0.5984], ["O", 0.3842, 0.8715, 0.4908], ["O", 0.1685, 0.2717, 0.5161], ["Al", 0.5287, 0.6837, 0.6064], ["O", 0.8993, 0.3483, 0.4883], ["Al", 0.4667, 0.2109, 0.6234], ["O", 0.8386, 0.1676, 0.9208], ["O", 0.4139, 0.739, 0.6397], ["O", 0.3356, 0.4499, 0.7683], ["O", 0.5325, 0.6422, 0.8873], ["O", 0.4487, 0.2825, 0.9617], ["Al", 0.6114, 0.1708, 0.5463], ["Al", 0.2284, 0.2254, 0.6722], ["Al", 0.2406, 0.5302, 0.899], ["Al", 0.4302, 0.9117, 0.829], ["Al", 0.9145, 0.9272, 0.621], ["O", 0.927, 0.3048, 0.6704], ["Al", 0.9419, 0.6125, 0.725], ["O", 0.2629, 0.4326, 0.9424], ["O", 0.4252, 0.0611, 0.8416], ["O", 0.0282, 0.5351, 0.6492], ["O", 0.6965, 0.9938, 0.7411], ["Al", 0.7958, 0.3422, 0.6427], ["O", 0.8672, 0.684, 0.6144], ["O", 0.6353, 0.2406, 0.9051], ["Al", 0.317, 0.0719, 0.8821], ["O", 0.1093, 0.5174, 0.5112], ["O", 0.8798, 0.6562, 0.7723], ["O", 0.098, 0.0893, 0.4866], ["O", 0.5515, 0.1688, 0.6743], ["O", 0.811, 0.5709, 0.7073], ["Al", 0.1168, 0.6951, 0.9313], ["O", 0.4625, 0.6563, 0.7689], ["Al", 0.806, 0.5644, 0.587], ["O", 0.6134, 0.5405, 0.7302], ["Al", 0.969, 0.1597, 0.6718], ["Al", 0.8915, 0.0191, 0.9215], ["O", 0.0185, 0.4823, 0.7314], ["O", 0.5704, 0.5065, 0.5238], ["O", 0.7271, 0.2467, 0.521], ["O", 0.8656, 0.4659, 0.555], ["O", 0.4299, 0.3595, 0.8798], ["Al", 0.6781, 0.8887, 0.8575], ["O", 0.6566, 0.1514, 0.9874], ["O", 0.5259, 0.3484, 0.743], ["O", 0.019, 0.2856, 0.939], ["Al", 0.8183, 0.309, 0.7973], ["Al", 0.3727, 0.4121, 0.8276], ["Al", 0.5915, 0.9799, 0.611], ["O", 0.4986, 0.1144, 0.7515], ["O", 0.8147, 0.2602, 0.8492], ["Al", 0.0108, 0.6916, 0.634], ["Al", 0.2869, 0.3129, 0.7629], ["O", 0.2901, 0.8809, 0.5773], ["O", 0.9838, 0.7413, 0.529], ["O", 0.8037, 0.2615, 0.5978], ["Al", 0.9162, 0.9319, 0.8285], ["O", 0.0109, 0.5025, 0.8192], ["Al", 0.9261, 0.2802, 0.8915], ["Al", 0.5931, 0.5649, 0.8457], ["O", 0.5748, 0.8836, 0.8133], ["O", 0.2642, 0.484, 0.85], ["Al", 0.4647, 0.2558, 0.7066]]}, "definitions": "The barrier for holes is the channel's valence edge less the insulator's, and that for electrons is the insulator's conduction edge less the channel's. By our own rule, the glass's valence edge passes over one filled level for every 20 anions, which in oxides usually puts it 0.2 to 0.7 eV under the highest, and with nitrogen can put it further. Its conduction edge passes over up to as many empty levels that are spread over fewer than ten atoms.", "run_times": ["r²SCAN and HSE06 on the channel's crystal in our DFT code (8 atoms): 91 s on 16 vCPUs (AMD EPYC).", "melt, quench and vibrations of the glass with PET-MAD, 6 runs (125 atoms): 1,840 to 2,189 s each on 4 vCPUs (Intel Xeon).", "r²SCAN relaxation of the glass in our DFT code, 6 runs (125 atoms): 111 to 282 s each on 16 vCPUs (AMD EPYC, Intel Xeon).", "levels of the glass in our DFT code, once with HSE06 and twice with dielectric-dependent PBE0, 6 runs (125 atoms): 141 to 354 s each on 16 vCPUs (AMD EPYC, Intel Xeon).", "melt and quench of the insulator on the channel with PET-MAD, 10 runs (270 atoms): 1,065 to 2,149 s each on 16 vCPUs (AMD EPYC, Intel Xeon).", "r²SCAN relaxation of the stack in our DFT code, 10 runs (270 atoms): 179 to 765 s each on 16 vCPUs (AMD EPYC, Intel Xeon)."]}